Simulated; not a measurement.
{"formula": "W3Mo", "space_group": "Cm", "property": "orbital make-up of the electronic states", "method": {"name": "r²SCAN, with Löwdin's projections of the states", "program": "our DFT code", "known_error": "In our tests on 61 crystals, our DFT code and VASP agreed within 0.05 eV on a centre and 1 point on a share nine times in ten, but another choice of orbitals often changes a share by 10 to 60% of itself, and typically moves a centre by 0.1 eV, or by 0.3 for an early metal's d and 0.7 for a metal's p."}, "notes": ["Our DFT code projects the states on free atoms' orbitals, made orthogonal by Löwdin's method, and our own script averages over energy, so counts and shares are approximate.", "A shell's centre is the mean energy of the middle 80% of its filled states, over all its element's atoms, and its marks are the means around their 10% and 90% points. Its count includes its share of the bonds, so a formally empty shell has one too.", "Energies are from the Fermi level, and states are counted down to −17 eV. A shell may have gaps between its marks, so its centre is a mean and needn't be a level. Weight in a distant band can pull a mark far out, and the centre too.", "Densities of states are of both spins, and are converged to about 5%, except beside narrow peaks and in dips. Those at the Fermi level are averaged over about 0.1 eV, so beside a steep edge they take in its tail.", "The rest of the states lies in shells that aren't named, such as most elements' outer s, or in no orbital, as between the atoms. Most metals' empty p shells aren't projected on, so their neighbours' counts and shares take in part of that weight.", "These states are calculated without spin–orbit coupling, which would split W 5d."], "values": {"filled_shells": {"W 5d": {"electrons_per_atom": 4.9, "centre_eV": -3.2, "lower_mark_eV": -5.4, "upper_mark_eV": -1.3}, "Mo 4d": {"electrons_per_atom": 5.2, "centre_eV": -3.13, "lower_mark_eV": -5.3, "upper_mark_eV": -1.3}}, "states_at_the_fermi_level_per_eV_per_atom": 0.39, "mean_states_per_eV_per_atom_in_ranges_from_the_fermi_level": {"−1.5 to 0 eV": 0.46, "−0.3 to 0 eV": 0.39, "0 to 0.3 eV": 0.48, "0 to 1.5 eV": 0.72}, "shares_at_the_fermi_level_percent": {"W 5d": 60, "Mo 4d": 26, "the rest": 15}, "states_at_the_fermi_level_per_eV_per_atom_of_its_element": {"W 5d": 0.31, "Mo 4d": 0.41}}, "structure": {"cell": {"a": 8.951, "b": 8.95, "c": 6.329, "beta": 90}, "sites": [["W", "2a", 0, 0, 0], ["W", "2a", 0.0001, 0, 0.5004], ["W", "2a", 0.2504, 0, 0.2504], ["W", "2a", 0.5004, 0, 0], ["W", "4b", 0.0003, 0.2502, 0.2504], ["W", "4b", 0.0003, 0.2502, 0.75], ["W", "4b", 0.2502, 0.2502, 0], ["W", "4b", 0.2503, 0.2502, 0.5004], ["Mo", "2a", 0.2504, 0, 0.7501], ["Mo", "2a", 0.5003, 0, 0.5004], ["Mo", "2a", 0.7501, 0, 0.2504], ["Mo", "2a", 0.7501, 0, 0.7501]], "relaxed_in": "r²SCAN", "starting_structure": "a calculated one from the Alexandria database"}, "ground_state": {"method": "r²SCAN", "program": "our DFT code", "energy_above_hull_meV_per_atom": 4, "magnetic_order": "none"}, "notes_on_the_results": {"notes": ["Within 1.5 eV of the Fermi level the density of states, per eV and atom and averaged over about 0.1 eV, is highest (1.08) at the upper end of that range. Within 1.5 eV of the Fermi level it is lowest (0.34) at −0.65 eV."]}, "run_times": {"this_property": ["Our DFT code, r²SCAN single point with density of states (16 atoms, 6×6×6 k-mesh, 11×11×11 k-mesh for the density of states): 3.0 min on 16 vCPUs (AMD EPYC)."]}}